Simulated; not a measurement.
{"capacitor": "A film of tetragonal (P4mm) BaTiO₃ (001), 11 cation planes thick, ending in TiO₂, at the polar bulk's lattice, between Ru(0001) electrodes", "model": "It's a periodic stack at 0 K, which starts as one domain with abrupt, coherent interfaces, though the search may move their outermost anions. One slab of the electrode joins the film's top to the next image's bottom, which shorts the capacitor. The cell's area is 94.3 Å², each plane has 6 of the film's cations, and the electrodes are strained onto it. All but three planes at each face of the film move sideways as one, so in its middle the octahedra can't tilt, nor the film polarise in its plane.", "method": "Plane-wave PAW DFT in VASP 6.6.1 at 520 eV, with 3 irreducible k-points, Gaussian smearing of 0.15 eV and no spin. For each face the learned potential PET-MAD proposed structures, from a basin-hopping search of the registry and the outermost atoms' places, at one orientation of the electrode. Where it found several low ones, they were ranked by three DFT steps each, in a film of 9 cation planes whose middle was held as in the bulk. The whole stack's atoms and its third cell vector were then relaxed in r²SCAN+rVV10, with PET-MAD proposing the steps. Every other method is a single point on that structure. A barrier is the distance from the Fermi level to the film's band edge, extrapolated to its outermost cations along the straight line of the electrostatic potential at its middle's atoms, whose slope is the field. In a polar (001) fluorite that line is fitted with a tail from each face, which falls to 31% a plane, so its field is the one that the middle would have without the faces' distortions. r²SCAN+rVV10's edges are those of a crystal that repeats the film's middle, on a Γ-centred mesh and without spin–orbit coupling. Each other method's edges are those, moved by its difference from r²SCAN+rVV10 in the bulk. r²SCAN+rVV10, PBEsol, LDA and RPBE, whose gaps are too small, are each self-consistent in the whole stack, as is TASK, whose gap is wider. The values with HSE06's edges keep r²SCAN+rVV10's potential and Fermi level in the stack. The polarisation is the Berry phase of the crystal that repeats the middle, and the displacement field adds the electrons' response to the film's field, by PBEsol's optical permittivity. A layer's offset is null where it lacks a fifth or more of the bulk's anions. A contact is a pair within 1.2 times the sum of its covalent radii, and isn't a bond where anions lie between two metals.", "known_errors": "These ideal interfaces miss our marks against measured ones, which are rough, oxidised and full of defects. Our 52 barriers with HSE06's edges are a mean of 0.6 eV (28%) off, counting three that we couldn't calculate as wholly wrong, and their changes between electrodes 0.47 eV (94%), with 71% of signs right. In GaN the Fermi level always came out too near the valence band, by up to 1.2 eV. In our own tests, HSE06 in the whole stack differed from its edges alone by a mean of 0.15 eV, and by up to 0.7 (25%). An electrode twice as thick moved two stacks' barriers by up to 0.07 eV (3%), and Quantum ESPRESSO matched VASP's PBEsol barriers to a mean of 0.01 eV (under 1%). The barriers' changes on switching also miss our mark. Eight are a mean of 0.7 eV (130%) from measured ones, which is worse than guessing no change. SrRuO₃'s screening length on BaTiO₃ is 2.1 and 3.4 times two measured ones. An electrode twice as thick moved two stacks' changes by 0.05 eV (14 and 10%). Faces of nearly the same energy can have very different barriers, and the search can miss a lower one. Between HfO₂, Hf₀.₅Zr₀.₅O₂ and ZrO₂ on one electrode, beyond the usual shift between those films, 30% of the barriers differed by over 0.25 eV (14% of their mean), and the worst by 2.5 eV, which can reverse the change on switching. So such a difference may come from the face that was found, and not from the film or electrode.", "numerical_checks": "The relaxation took 10 DFT points, and left a largest force of 0.019 eV/Å. A single point with spin ended with no moment over 0.05 µB. A finer k-mesh moves PBEsol's barriers by up to 0.008 eV (0.4% of its gap), and the voltage across the film from -0.262 to -0.273 V (by 4%).", "doubts": ["Some of these results are doubtful; see the notes after them."], "the_film's_bulk": {"lattice": "stress-free", "atoms_in_its_cell": 5, "that_cell's_r²SCAN+rVV10_edges_A": [3.965, 3.965, 4.061], "angles_deg": [90.0, 90.0, 90.0], "gaps_eV": {"r²SCAN+rVV10": 2.23, "PBEsol": 1.83, "LDA": 1.78, "RPBE": 1.91, "TASK": 2.62, "HSE06": 3.33}, "the_polar_phase's_r²SCAN+rVV10_polarisation_across_the_film_uC_per_cm2": 34.4, "its_PBEsol_optical_permittivity": 5.65}, "the_electrodes": {"crystal": "hcp Ru", "face": "Ru(0001)", "r²SCAN+rVV10_bulk_a_b_c_A": [2.699, 2.699, 4.255], "principal_strains_to_fit_the_film_percent": [1.8, -2.1], "atomic_planes": 6, "atoms_in_its_first_plane": {"Ru": 15}}, "on_switching": {"about": "The downward state is the upward one inverted. Each polarity has its own lowest interfaces, so these include any change in their bonding or registry, which a real electrode may not follow. The effective screening length is ε₀ times the barrier's change over the displacement field's, and is negative where that bonding outweighs the imperfect screening.", "either_electrode": {"electron_barrier_with_the_polarisation_pointing_away_less_towards_it_eV": {"the_methods_agree_in_sign": "yes", "PBEsol_on_a_finer_k-mesh": 0.27}}}, "polarised_upwards": {"outcome": "It stays polar, with 49% of the bulk's polarisation across its middle.", "between_the_outermost_cation_planes_A": 19.98, "r²SCAN+rVV10_in_the_middle": {"upward_polarisation_of_its_structure_at_no_field_uC_per_cm2": 16.9, "upward_displacement_field_uC_per_cm2": 16.0, "strain_across_the_film_percent": -1.2}, "r²SCAN+rVV10_cation_planes_from_the_bottom": {"height_A": [0.0, 1.96, 4.02, 5.99, 8.03, 10.0, 12.04, 14.0, 16.02, 18.01, 19.98], "cations'_offset_above_their_layer's_anions_A": [0.14, 0.05, 0.08, 0.06, 0.07, 0.05, 0.06, 0.04, 0.03, 0.03, -0.06], "that_offset_in_the_bulk_A": [0.14, 0.13, 0.14, 0.13, 0.14, 0.13, 0.14, 0.13, 0.14, 0.13, 0.14], "states_at_the_Fermi_level_per_eV_and_cation": [0.26, 0.0052, 0.055, 0.0015, 0.19, 0.0032, 0.33, 0.0041, 0.31, 0.0073, 0.31], "cations'_mean_Bader_charge_e": [2.1, 1.56, 2.28, 1.56, 2.29, 1.56, 2.29, 1.56, 2.28, 1.56, 2.06]}, "r²SCAN+rVV10_interfaces": {"bottom": {"outermost_cations_to_the_electrode's_first_plane_A": 2.28, "that_plane's_buckling_A": 0.24, "outermost_non-metals'_heights_beyond_those_cations_A": {"O": [0.08, 0.1, 0.12, 0.12, 0.12, 0.12, 0.13, 0.13, 0.17, 0.17, 0.21, 0.23]}, "contacts_from_the_film_to_the_electrode": [{"pair": "O–Ru", "per_nm2": 12.7, "shortest_and_mean_A": [2.13, 2.21]}, {"pair": "Ti–Ru", "per_nm2": 27.6, "shortest_and_mean_A": [2.49, 3.03]}, {"pair": "Ba–Ru", "per_nm2": 3.2, "shortest_and_mean_A": [4.27, 4.29]}], "Bader_charge_of_the_electrode's_nearer_half_e_per_nm2": 1.69, "outermost_non-metals'_mean_Bader_charges_e": {"O": -1.2}, "search": "PET-MAD relaxed 192 structures, and DFT tried 4. In J/m² over the chosen one they had 0.00, 0.05, 0.02, 0.27 in r²SCAN+rVV10, roughly, and 0.00, 0.09, 0.10, 0.23 on PET-MAD."}, "top": {"outermost_cations_to_the_electrode's_first_plane_A": 2.21, "that_plane's_buckling_A": 0.25, "outermost_non-metals'_heights_beyond_those_cations_A": {"O": [0.0, 0.01, 0.04, 0.04, 0.05, 0.05, 0.05, 0.06, 0.07, 0.08, 0.14, 0.15]}, "contacts_from_the_film_to_the_electrode": [{"pair": "O–Ru", "per_nm2": 12.7, "shortest_and_mean_A": [2.14, 2.22]}, {"pair": "Ti–Ru", "per_nm2": 27.6, "shortest_and_mean_A": [2.45, 2.97]}, {"pair": "Ba–Ru", "per_nm2": 3.2, "shortest_and_mean_A": [4.21, 4.23]}], "Bader_charge_of_the_electrode's_nearer_half_e_per_nm2": 1.42, "outermost_non-metals'_mean_Bader_charges_e": {"O": -1.21}, "search": "PET-MAD relaxed 192 structures, and DFT tried 2. In J/m² over the chosen one they had 0.00, 0.03 in r²SCAN+rVV10, roughly, and 0.00, 0.02 on PET-MAD."}}, "r²SCAN+rVV10_structure": {"formula": "Ti36O102Ba30Ru90", "cell_A": [[-7.93, 0.0, 0.0], [-3.965, -11.896, 0.0], [-1.657, 0.859, 35.004]], "only_these_atoms_are_printed": "those from 0.7 Å inside the outermost cations' planes to 3.7 Å outside"}}, "notes_on_the_results": {"doubts": ["In this stack, in r²SCAN+rVV10 a band edge at a face is past the Fermi level, so carriers have spilled into the film and fill its middle. "]}, "run_times": ["r²SCAN+rVV10 relaxation of the film's bulk crystal in VASP (5 atoms): 494 s on 32 vCPUs (AMD EPYC).", "r²SCAN+rVV10, PBEsol, LDA, RPBE, TASK band edges of the film's bulk crystal in VASP (5 atoms): 51 s on 32 vCPUs (AMD EPYC).", "HSE06 band edges of the film's bulk crystal in VASP (5 atoms): 881 s on 32 vCPUs (AMD EPYC).", "r²SCAN+rVV10 Berry phases and PBEsol optical permittivity of the film's bulk crystal in VASP (5 atoms): 1,003 s on 32 vCPUs (AMD EPYC).", "r²SCAN+rVV10 relaxation of an electrode's bulk crystal in VASP (2 atoms): 217 s on 16 vCPUs (AMD EPYC).", "search for an interface's structure with the learned potential PET-MAD, 2 runs (198 atoms): 1,457 to 1,776 s each on 32 vCPUs (AMD EPYC).", "first relaxation of a capacitor with the learned potential PET-MAD, 6 runs (228 to 258 atoms): 16 to 29 s each on 8 vCPUs (AMD EPYC, Intel Xeon).", "r²SCAN+rVV10 relaxation of a capacitor in VASP, with steps from PET-MAD, 7 runs (228 to 258 atoms): 9,155 to 20,935 s each on 32 vCPUs (AMD EPYC, Intel Xeon).", "r²SCAN+rVV10 single point of a capacitor in VASP, with Bader charges by critic2 (258 atoms): 7,556 s on 32 vCPUs (AMD EPYC).", "PBEsol, LDA, RPBE single points of a capacitor in VASP (258 atoms): 5,586 s on 32 vCPUs (Intel Xeon).", "PBEsol single point of a capacitor in VASP (258 atoms): 5,905 s on 32 vCPUs (AMD EPYC).", "r²SCAN+rVV10 single point of a capacitor with spin in VASP (258 atoms): 13,385 s on 32 vCPUs (Intel Xeon).", "TASK single point of a capacitor in VASP (258 atoms): 6,048 s on 32 vCPUs (AMD EPYC).", "r²SCAN+rVV10 band edges and Berry phase of a crystal that repeats the film's middle in VASP (5 atoms): 105 s on 32 vCPUs (AMD EPYC)."]}